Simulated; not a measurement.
{"defect": "C in place of O", "place": "in the electrode's outer plane at interface 1", "stack": "amorphous Al₂O₃ between Mo(110) electrodes", "series": ["C in place of O, in a stack of amorphous Al₂O₃ between Mo(110) electrodes, by its depth", "Impurities in place of O at interface 1, in a stack of amorphous Al₂O₃ between Mo(110) electrodes, by the element", "C in place of O at the interface, for amorphous Al₂O₃ between electrodes, by the electrode"], "model": "The clean cell has 245 atoms and an area of 112 Å², with sides of 10.3 and 10.9 Å. It repeats the electrode and the oxide with no vacuum, so it's a shorted capacitor with two interfaces, whose outer planes of metal are 18.4 Å apart. The electrode is 5 atomic planes of bcc Mo(110). It has r²SCAN's lattice. The oxide has its exact formula, with no further oxygen for the electrode. So thin a glass lies partly in layers along the electrodes. The learned potential PET-MAD melted the oxide and cooled it over 19 ps to its bulk's density, with springs that kept the electrode whole and the layers from mixing. r²SCAN took the lowest of 3 such stacks, moved oxygen between its faces and its middle to let out a frozen charge, tried 56 local disturbances on it (none of the last round lowered it by over 0.06 eV), and relaxed its atoms and period. It is one model, and a real interface has many structures. A barrier comes from a straight line through the oxide's inner potentials, extended towards the metal, though in a glass they can bend. ", "method": "Plane-wave PAW DFT, with waves that fade out about a cutoff of 510 eV and end at 561, a shifted 2×2×1 k-mesh and 0.2 eV of Gaussian smearing, extrapolated to none. The meta-GGA r²SCAN relaxed all the atoms. The screened hybrid HSE06, the meta-GGA LAK and the GGA PBEsol are single points on its structures. Each functional's last run had a search for lower electronic states, and a free spin unless a note says otherwise. A hybrid gives the oxide the widest gap of these, and is the least suited to the metal. The learned potential PET-MAD relaxed 25 starts at this site. r²SCAN relaxed 3 of the resulting forms. Before r²SCAN's lowest form was chosen, another learned potential relaxed 64 distortions of the best so far, and r²SCAN relaxed 3 of the new forms that it gave. The lattice is the clean stack's. Every formation energy includes r²SCAN's step to a 4×4×1 mesh, which is +0.06 eV. The oxide's band edges are its bulk's in the same functional, lined up by the potential at its inner atoms. A glass's lie in the tails of its bands. The cell is neutral, so any charge on the defect comes from the electrodes, whose Fermi level sets it. Every value is for this cell's 8.9 × 10¹³ defects per cm², with no correction to a lone defect. Inside the oxide that density favours smaller charges, lowers a positive defect's levels and raises a negative one's. No value has vibrations or temperature.", "known_errors": "Against 10 measured barriers for electrons, in stacks with stoichiometric interfaces, HSE06 was 1.34 eV off on average (42% of their size), mostly too low. That failed our check, as it did no better between like cases than predicting no change. Against 8 measured barriers for electrons, in stacks with oxidised interfaces, HSE06 was 0.80 eV off on average (25% of their size), mostly too low. That failed our check, as it did no better between like cases than predicting no change. A defect's shift of the barrier had the measured sign in 9 of 9 cases in HSE06, as a median over sites, though 7 of those medians were under 0.1 eV. No formation energy or size of a shift was checked. Where this model's barriers differ from a real gate's, a defect inside the oxide can take another charge there, and its energy differs by about its charge times that. In r²SCAN, doubling the cell's area (at one k-point) lowered the formation energies of charged defects inside the oxide by 0.07 to 0.21 eV in HfO₂ (four cases, averaging 3.5% of their mean size) and by 0.4 to 0.5 eV in SiO₂ (three, 23%). It moved two in amorphous Al₂O₃ by −0.1 and +0.7 eV, the second of which had rebuilt the small cell's glass, and two at an interface by up to 0.06 eV. A harder search, from other random starts, agreed within 0.02 eV in 22 of 23 sampled cases, and lowered one O vacancy in a glass by 1.4 eV (23%). Both used only PET-MAD. Further starts from another learned potential lowered 5 of 50 cases by over 0.1 eV, by a median of 0.4 eV (19%) and up to 4.8, and the method says whether this case had those. No search annealed, so a lower form can still be missed, above all in a glass.", "notes": ["The barrier's shift is this form's, and not the defect's in general. In r²SCAN another form is as low, within 0.01 eV, and at this cell's density shifts it by −0.07 eV instead of +0.04."], "conventions": "A formation energy exchanges atoms with graphite and O₂ molecules. A solid element has its r²SCAN structure and no spin. Edges and peaks count from the Fermi level, and the near atoms' places from the defect, with z rising through the oxide from interface 1 to 2. The barrier runs from the Fermi level to the oxide's conduction edge. The bands' shift fades towards a far electrode because the two are shorted. The barrier's shift follows that of the bands back to the nearer interface, and a positive one raises the electrode's effective work function.", "the_site_in_the_clean_stack_in_r²SCAN": [{"atom": "O181", "bonds_angstrom": ["Al 1.80", "Mo 2.03", "Mo 2.04", "Mo 2.12"], "bader_charge": -1.36}], "electron_barrier_of_the_clean_interface_eV": {"HSE06": 1.88, "LAK": 1.63, "r²SCAN": 1.53, "PBEsol": 1.1}, "agreement_of_the_functionals": {"formation_energy": "the same sign in all, with a spread of 0.65 eV, or 14% of its mean size", "shift_of_the_barrier": "the same sign in all, with a spread of 0.00 eV"}, "relaxed_structure": {"r²SCAN": {"bonds_angstrom": {"C246": {"Mo68": 1.94, "Mo71": 1.97, "Mo75": 2.17, "Mo65": 2.2, "Mo51": 2.33}}, "broken_bonds_angstrom": {"Mo68–Mo71": 3.89}, "largest_move_of_a_host_atom_angstrom": {"within 5 Å": 0.42, "beyond": 0.11}, "near_atoms_angstrom": {"C246": [0.0, 0.0, 0.0], "Mo68": [-1.44, -1.3, 0.05], "Mo71": [1.51, 1.2, -0.38], "Mo75": [1.43, -1.62, -0.15], "Mo65": [-1.44, 1.63, -0.31], "Mo51": [-0.01, -0.02, -2.33], "Al160": [1.03, 1.91, 2.03], "O133": [-1.77, -1.01, 2.18], "O114": [-0.33, 1.3, 2.97], "Al148": [-1.95, 0.65, 2.6], "Al243": [-0.37, -2.08, 2.58], "O196": [1.22, -1.22, 3.03], "Mo55": [0.26, -2.72, -2.32], "Mo52": [-2.61, 0.69, -2.39], "Mo49": [-0.2, 2.74, -2.39], "Mo58": [2.68, -0.72, -2.4], "O231": [-2.89, 1.81, 1.71]}}}, "other_minima_without_the_electronic_search": {"r²SCAN": [{"eV_higher": 0.22, "bonded_to": "five Mo"}, {"eV_higher": 0.28, "bonded_to": "three Mo and one Al"}, {"eV_higher": 0.51, "bonded_to": "six Mo"}]}, "electrons": {"HSE06": {"oxide_edges_nearest_the_defect_in_the_clean_stack_eV": {"valence": -3.56, "conduction": 1.88}, "bader_charges": {"C246": -1.45, "Mo68": 0.46, "Mo71": -0.12, "Mo75": 0.58, "Mo65": 0.36, "Mo51": 0.23}, "their_changes_from_the_clean_stack": {"Mo68": -0.01, "Mo71": 0.35, "Mo75": -0.02, "Mo65": 0.27, "Mo51": 0.16}, "spin_on_the_near_atoms_muB": 0.0, "shift_of_the_oxide's_bands_eV_by_distance_from_that_interface": {"4 Å": 0.0, "7 Å": 0.02, "10 Å": 0.03, "12 Å": 0.03, "15 Å": 0.01}}, "LAK": {"oxide_edges_nearest_the_defect_in_the_clean_stack_eV": {"valence": -2.86, "conduction": 1.63}, "bader_charges": {"C246": -1.56, "Mo68": 0.49, "Mo71": -0.12, "Mo75": 0.59, "Mo65": 0.39, "Mo51": 0.26}, "their_changes_from_the_clean_stack": {"Mo68": 0.02, "Mo71": 0.37, "Mo75": 0.01, "Mo65": 0.31, "Mo51": 0.18}, "spin_on_the_near_atoms_muB": 0.0, "shift_of_the_oxide's_bands_eV_by_distance_from_that_interface": {"4 Å": 0.0, "7 Å": 0.02, "10 Å": 0.03, "12 Å": 0.03, "15 Å": 0.01}}, "r²SCAN": {"oxide_edges_nearest_the_defect_in_the_clean_stack_eV": {"valence": -2.84, "conduction": 1.53}, "bader_charges": {"C246": -1.45, "Mo68": 0.47, "Mo71": -0.13, "Mo75": 0.57, "Mo65": 0.36, "Mo51": 0.23}, "their_changes_from_the_clean_stack": {"Mo68": 0.0, "Mo71": 0.35, "Mo75": -0.02, "Mo65": 0.28, "Mo51": 0.17}, "spin_on_the_near_atoms_muB": 0.0, "shift_of_the_oxide's_bands_eV_by_distance_from_that_interface": {"4 Å": 0.0, "7 Å": 0.02, "10 Å": 0.03, "12 Å": 0.03, "15 Å": 0.01}}, "PBEsol": {"oxide_edges_nearest_the_defect_in_the_clean_stack_eV": {"valence": -2.52, "conduction": 1.1}, "bader_charges": {"C246": -1.34, "Mo68": 0.46, "Mo71": -0.1, "Mo75": 0.55, "Mo65": 0.34, "Mo51": 0.21}, "their_changes_from_the_clean_stack": {"Mo68": 0.01, "Mo71": 0.33, "Mo75": -0.03, "Mo65": 0.26, "Mo51": 0.17}, "spin_on_the_near_atoms_muB": 0.0, "shift_of_the_oxide's_bands_eV_by_distance_from_that_interface": {"4 Å": 0.0, "7 Å": 0.01, "10 Å": 0.03, "12 Å": 0.03, "15 Å": 0.0}}}, "run_times": ["search of the defect's forms with the learned potential PET-MAD (245 atoms): 336 s on 16 vCPUs (Intel Xeon).", "relaxation with r²SCAN, 7 runs (245 atoms): 64 to 350 s each on 16 vCPUs (AMD EPYC, Intel Xeon).", "single point with r²SCAN, 4 runs (245 atoms): 315 to 1,972 s each on 16 vCPUs (AMD EPYC, AMD EPYC 9755, Intel Xeon).", "relaxations with a learned potential, and not DFT (245 atoms): 9 s on one shared H100.", "single point with HSE06 (245 atoms): 140 s on one H200.", "run in the DFT code that needed a larger machine (245 atoms): 6,524 s on 32 vCPUs (Intel Xeon).", "single point with HSE06 (245 atoms): 182 s on one H100.", "single point with LAK, 2 runs (245 atoms): 856 to 1,139 s each on 16 vCPUs (AMD EPYC, AMD EPYC 9R45).", "single point with PBEsol, 2 runs (245 atoms): 399 to 2,054 s each on 16 vCPUs (AMD EPYC, AMD EPYC 9755)."]}